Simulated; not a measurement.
{"formula": "Mg2Ga7Al2", "space_group": "P-1", "property": "optical response and colour of a metal", "method": {"name": "r²SCAN", "program": "dft", "known_error": "In our tests on 21 metals, its reflectance near 633 nm missed the measured one by 4 percentage points in the median, but by 19 to 28 in copper, TiN and AuAl₂, and in an earlier test by 38 in VN."}, "notes": ["The spectrum is that of independent particles, without local fields or spin–orbit coupling. The free electrons' damping isn't calculated, but taken as 0.1 eV. The transitions between bands are smeared by 0.1 eV, and their lifetimes, which would smooth peaks and dips, are left out.", "A reflectance is a flat surface's at normal incidence, and the colour is that of its mirror reflection in daylight. They and ε are means over polarisations. The film is free-standing and has that mean ε, and the sunlight is AM1.5G. The sphere is far smaller than the wavelength, and a value for a range is a mean over photon energy.", "The lowest plasmon is taken as the first energy at which ε₁ rises through zero with an ε₂ under 2, or under 5 if that zero is sharp. The strongest peak of energy loss can lie far higher. Over 8 eV ε₁ often grazes zero, so the plasmon can be many eV wide, and another zero could have counted. Its energy hasn't been tested against measurement."], "caution": "The crystal's structure or ground state is in some doubt; see the notes after the results.", "structure": {"cell": {"a": 5.105, "b": 6.978, "c": 6.59, "alpha": 95.5, "beta": 67.08, "gamma": 80.1}, "sites": [["Mg", "2i", 0.3407, 0.1682, 0.1966], ["Ga", "1a", 0, 0, 0], ["Ga", "2i", 0.2207, 0.9402, 0.5602], ["Ga", "2i", 0.2285, 0.5992, 0.9784], ["Ga", "2i", 0.2624, 0.5697, 0.3761], ["Al", "2i", 0.253, 0.3161, 0.657]], "relaxed_in": "r²SCAN", "starting_structure": "a calculated one from the Alexandria database"}, "values": {"unscreened_plasma_energy_of_free_electrons_eV": 5.58, "least_unscreened_plasma_energy_over_polarisations_eV": 4.62, "polarisation_of_plasmon_and_onset": "in the direction in which the crystal conducts best", "lowest_plasmon_eV": 13.64, "interband_onset_eV": null, "reflectance_percent": {"450 nm": 79, "550 nm": 78, "633 nm": 77, "650 nm": 77}, "permittivity_at_633_nm": {"ε1": -27, "ε2": 37}, "interband_ε2": {"0.5 eV": 156, "0.75 eV": 105, "1 eV": 87, "1.25 eV": 72, "1.5 eV": 53, "2 eV": 36, "3 eV": 14, "5 eV": 2.6}, "plasmonic_quality_−ε1/ε2_at_633_nm": 0.73, "colour_CIELAB": {"L*": 91, "a*": -1, "b*": -1, "C*": 1}, "sunlight_absorbed_by_an_opaque_piece_percent": 21, "daylight_through_a_10_nm_film_percent": 10, "width_of_hyperbolic_range_eV": 0.0, "absorption_of_a_small_sphere_in_water_um2_per_um3": {"400 to 700 nm": 6.2, "700 to 1350 nm": 1.9}, "mean_interband_ε2_from_800_to_2500_nm": 90}, "ground_state": {"method": "r²SCAN", "program": "dft", "energy_above_hull_meV_per_atom": 121, "magnetic_order": "none"}, "notes_on_the_results": {"notes": ["The free electrons' plasma energy is 5.58 eV (6.6 nearly perpendicular to the bc plane, 5.3 at 20° from b and 4.6 at 26° from c). The plasmon is given for light polarised in the direction in which the crystal conducts best. With the transitions between bands, the lowest plasmon lies at 13.64 eV, where that polarisation's ε₁ rises through zero and ε₂, with the free electrons' part, is 0.08.", "For light polarised in the direction in which the crystal conducts best, the ε₂ of the transitions between bands is already over 1 at 0.3 eV, the lowest energy that is looked at, so no onset is given. A clear window, in which it stays under 1 just above the plasmon, is looked for only where the plasmon lies under 5 eV.", "At 633 nm, by axis, ε is −42 + 33i nearly perpendicular to the bc plane, −23 + 34i at 12° from b and −16 + 43i at 16° from c. Depending on the polarisation, the reflectance runs from 72 to 84%, a contrast of 11 points by the unrounded values.", "The absorption of a small sphere of it in water has no strong, clear peak between 0.5 and 5 eV, but rises to 52 μm² per μm³ by 5 eV. The sphere's plasmon needs ε₁ near −3.5 and a small ε₂.", "From 0.75 eV to 0.98 eV, ε₁ is negative for one polarisation and positive for another. But to count as hyperbolic it has to be larger in size than ε₂ in both, and no such range is 0.05 eV wide. Within that stretch it comes nearest at 0.84 eV, where ε is −79 + 125i nearly perpendicular to the bc plane and 4.0 + 83i at 29° from c.", "The remaining notes are on the crystal's structure and ground state.", "The crystal's relaxation moved far from the starting structure.", "Started from a learned potential's guess instead, DFT relaxes the crystal into another form, with space group P-1 and 18.54 Å³ per atom, which is 15 meV per atom lower, and which the energy above the hull doesn't count."]}, "run_times": {"this_property": ["r²SCAN single point with independent-particle optics (11 atoms, 315 k-points, 121 bands, k·p interpolation between the k-points): 68 s on 16 vCPUs (AMD EPYC)."]}}